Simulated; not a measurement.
{"material": "amorphous In₇₄Ga₁₄Zn₁₂ oxide", "family": "amorphous oxide semiconductors", "design": {"base": "In", "second": "Zn", "second_percent": 12, "third": "Ga", "third_percent": 14, "fourth": null, "fourth_percent": 0}, "nominal_atomic_percent": {"Ga": 5.74, "In": 30.33, "O": 59.02, "Zn": 4.92}, "method": "One cell of this glass, which learned potentials quenched from the melt and DFT then relaxed. One cell's values scatter about the glass's. Springs kept the hot anions from pairing. So fast a quench leaves more disorder than a real glass has, and the composition may really crystallise or unmix. VASP then calculated the cells in r²SCAN+rVV10 at one k-point, without spin. A cell counts as relaxed if no force is over 0.15 eV/Å. A learned potential proposes how the ions follow a strain or a field, and directions in which it slides are pinned. That can leave one cell's modulus a fifth too high. The moduli are Voigt's averages, an upper bound. Neighbours are counted within 1.32 times the cation's usual distance to its three nearest anions, and their means are over the cations. The mean bond length averages each kind of bond's median. The formation energy is from the elements' crystals and molecules, whose runs had their own cutoff and k-meshes, with no correction. The electrons' responses are plain r²SCAN's. The spectrum is of independent electrons on a finer mesh, with the empty bands raised by HSE06's shift. Tauc's line is fitted where α is 30,000 to 200,000 per cm, and no gap is given where it ends well below the cells' lowest transitions. The index is at 633 nm, from ε∞ in a finite field, with that spectrum's dispersion.", "check_against_measurements": {"summary": "Against measurements on dense films and bulk glasses of oxides and oxynitrides, this method's mean error, and its root-mean-square error in a change, were: density 1% low and 5% (45 cases); Young's modulus 18% low and 21% (29 cases); index 1% high and 3% (34 cases); dielectric constant κ 3% low and 37% (76 cases); Tauc gap 13% low and 23% (31 cases, and 1 with no value). Over amorphous materials of all sorts, they were 1% high and 2% for 50 bond lengths, and 1% high and 13% for 53 coordination numbers. No formation energy or thermal conductivity was compared.", "properties": {"density": {"bar": "met", "least_change_taken_as_resolved": "12%"}, "Young's modulus": {"bar": "missed, with an error in a change of 21% (23% among films), against a bar of 11% and 64% for predicting no change", "least_change_taken_as_resolved": "26%"}, "refractive index": {"bar": "missed, with an error in a change of 4.1% among films, against a bar of 3.5% and 19% for predicting no change", "least_change_taken_as_resolved": "7%"}, "dielectric constant κ": {"bar": "missed, with an error in a change of 37% (45% among films), against a bar of 15% and 90% for predicting no change", "least_change_taken_as_resolved": "57%"}, "mean bond length": {"bar": "missed, with an error in a change of 2.7% among films, against a bar of 2% and 22% for predicting no change", "least_change_taken_as_resolved": "4%"}, "mean coordination number": {"bar": "missed, with an error in a change of 13% (15% among films), against a bar of 10% and 69% for predicting no change", "least_change_taken_as_resolved": "17%"}}}, "atoms_in_the_cell": {"Ga": 6, "In": 30, "O": 59, "Zn": 5}, "density_g_per_cm3": 6.485, "youngs_modulus_gpa": 97.161, "mean_coordination": 5.171, "mean_bond_length_angstrom": 2.101, "formation_energy_ev_per_atom": -1.798, "bulk_modulus_gpa": 112.245, "shear_modulus_gpa": 35.834, "failures": [], "structure_from_the_learned_potential": {"cubic_cell_side_angstrom": 10.972, "positions_angstrom": {"Ga": [[5.526, 2.77, 6.333], [3.1, 4.214, 0.851], [1.463, 10.827, 8.605], [7.965, 8.608, 4.683], [2.899, 0.272, 0.451], [4.758, 4.401, 3.548]], "In": [[0.341, 2.301, 10.373], [5.962, 9.837, 0.128], [0.297, 5.7, 1.595], [1.59, 8.486, 6.729], [3.513, 2.741, 8.566], [9.969, 3.796, 4.702], [8.799, 6.931, 10.224], [10.388, 0.08, 4.138], [1.612, 5.565, 4.762], [2.405, 10.334, 3.626], [8.506, 8.969, 1.744], [5.55, 6.75, 1.4], [4.754, 7.661, 4.831], [2.609, 2.342, 4.824], [4.576, 10.743, 7.208], [8.062, 0.953, 6.031], [1.369, 6.111, 9.586], [5.73, 10.794, 3.713], [5.881, 4.813, 9.634], [6.973, 1.21, 8.991], [9.437, 9.944, 9.125], [8.196, 4.219, 1.636], [8.499, 3.875, 8.285], [6.377, 7.838, 7.806], [3.82, 5.898, 7.431], [7.178, 5.41, 5.133], [9.533, 6.772, 7.159], [5.537, 2.5, 0.78], [8.533, 1.019, 1.255], [2.656, 7.845, 1.688]], "O": [[5.001, 4.048, 7.753], [9.402, 1.825, 4.721], [9.381, 5.678, 0.817], [2.698, 10.253, 9.885], [4.408, 8.392, 0.563], [0.473, 4.201, 3.116], [6.028, 0.774, 5.624], [2.544, 10.363, 7.026], [1.952, 1.858, 0.77], [7.237, 2.591, 7.167], [3.882, 0.742, 3.833], [6.347, 8.78, 3.871], [3.558, 5.907, 1.452], [2.26, 4.629, 8.267], [4.964, 1.185, 8.671], [1.193, 6.876, 3.119], [8.521, 4.812, 3.615], [5.249, 8.989, 6.407], [7.139, 7.908, 0.556], [0.881, 3.682, 5.724], [0.799, 9.549, 4.698], [7.784, 10.957, 10.53], [6.369, 4.946, 0.768], [1.178, 1.257, 3.738], [5.971, 3.668, 4.779], [0.211, 9.56, 7.964], [5.594, 6.074, 3.457], [7.671, 5.651, 8.895], [8.967, 4.782, 6.379], [9.975, 2.572, 1.12], [9.127, 7.939, 3.386], [7.199, 2.42, 1.994], [0.189, 6.987, 5.857], [5.012, 6.656, 9.074], [10.305, 3.178, 8.794], [10.965, 0.197, 10.11], [4.148, 3.332, 2.168], [5.523, 9.454, 9.046], [8.482, 0.332, 7.922], [1.649, 1.792, 8.615], [3.246, 4.309, 4.569], [2.901, 6.952, 5.768], [8.748, 10.182, 5.095], [4.195, 3.573, 10.435], [7.116, 2.993, 10.044], [1.942, 9.996, 1.569], [5.6, 6.313, 6.289], [7.936, 7.307, 5.93], [10.402, 6.231, 8.932], [1.368, 4.43, 0.167], [9.708, 8.765, 0.006], [7.036, 10.544, 2.048], [9.933, 10.627, 2.109], [1.135, 7.269, 0.364], [8.386, 8.188, 8.472], [2.512, 7.486, 8.449], [3.617, 8.668, 3.4], [4.716, 0.547, 0.707], [3.778, 2.044, 6.478]], "Zn": [[3.803, 8.492, 9.567], [10.869, 7.919, 4.116], [0.785, 3.452, 7.603], [0.707, 2.446, 2.232], [0.264, 9.838, 0.599]]}}, "structure_relaxed_by_dft": {"cubic_cell_side_angstrom": 10.954, "positions_angstrom": {"Ga": [[5.521, 2.777, 6.322], [3.08, 4.187, 0.858], [1.451, 10.803, 8.591], [7.944, 8.6, 4.667], [2.899, 0.265, 0.46], [4.764, 4.405, 3.529]], "In": [[0.346, 2.314, 10.357], [5.966, 9.808, 0.13], [0.297, 5.693, 1.581], [1.587, 8.476, 6.695], [3.5, 2.743, 8.548], [9.965, 3.812, 4.699], [8.78, 6.917, 10.211], [10.378, 0.094, 4.135], [1.612, 5.571, 4.747], [2.403, 10.33, 3.64], [8.508, 8.947, 1.74], [5.548, 6.74, 1.402], [4.75, 7.661, 4.828], [2.615, 2.363, 4.802], [4.565, 10.747, 7.162], [8.046, 0.968, 6.015], [1.364, 6.101, 9.556], [5.725, 10.8, 3.681], [5.857, 4.799, 9.637], [6.949, 1.192, 8.976], [9.42, 9.929, 9.116], [8.191, 4.203, 1.642], [8.483, 3.889, 8.276], [6.369, 7.823, 7.811], [3.811, 5.888, 7.411], [7.176, 5.413, 5.127], [9.533, 6.774, 7.146], [5.533, 2.485, 0.791], [8.529, 1.018, 1.247], [2.652, 7.832, 1.691]], "O": [[4.997, 4.05, 7.745], [9.411, 1.84, 4.736], [9.359, 5.668, 0.817], [2.688, 10.223, 9.874], [4.403, 8.376, 0.571], [0.488, 4.209, 3.11], [6.015, 0.782, 5.603], [2.537, 10.35, 7.002], [1.957, 1.862, 0.77], [7.229, 2.59, 7.17], [3.88, 0.762, 3.825], [6.325, 8.779, 3.852], [3.552, 5.881, 1.478], [2.254, 4.616, 8.247], [4.939, 1.181, 8.658], [1.191, 6.881, 3.103], [8.516, 4.813, 3.61], [5.246, 8.98, 6.403], [7.135, 7.886, 0.553], [0.895, 3.684, 5.706], [0.796, 9.538, 4.714], [7.792, 10.936, 10.508], [6.359, 4.927, 0.784], [1.178, 1.261, 3.742], [5.976, 3.669, 4.768], [0.199, 9.523, 7.945], [5.609, 6.078, 3.456], [7.629, 5.651, 8.888], [8.958, 4.784, 6.372], [9.958, 2.58, 1.119], [9.103, 7.897, 3.375], [7.192, 2.405, 2.016], [0.196, 6.962, 5.835], [4.981, 6.645, 9.078], [10.265, 3.125, 8.763], [10.943, 0.205, 10.095], [4.134, 3.302, 2.178], [5.531, 9.44, 9.039], [8.421, 0.273, 7.885], [1.641, 1.788, 8.604], [3.257, 4.331, 4.573], [2.901, 6.953, 5.75], [8.728, 10.184, 5.064], [4.183, 3.558, 10.423], [7.098, 2.972, 10.048], [1.942, 9.973, 1.585], [5.596, 6.307, 6.289], [7.926, 7.307, 5.93], [10.37, 6.167, 8.92], [1.35, 4.412, 0.149], [9.71, 8.74, 0.007], [7.036, 10.524, 2.034], [9.929, 10.61, 2.111], [1.152, 7.248, 0.347], [8.382, 8.17, 8.465], [2.496, 7.476, 8.418], [3.611, 8.667, 3.401], [4.721, 0.53, 0.727], [3.763, 2.046, 6.468]], "Zn": [[3.798, 8.466, 9.55], [10.845, 7.921, 4.097], [0.77, 3.434, 7.579], [0.707, 2.441, 2.237], [0.272, 9.832, 0.601]]}}, "run_times": ["melt and quench on the learned potential PET-MAD-S 1.6 (with VASP's single points, to correct its pressure), 6 runs (100 atoms): 2,629 to 5,001 s each on 16 vCPUs (AMD EPYC, Intel Xeon).", "r²SCAN+rVV10 relaxation in VASP, 6 runs (100 atoms): 1,559 to 8,061 s each on 16 vCPUs (AMD EPYC, Intel Xeon).", "r²SCAN response to a field in VASP, 4 runs (100 atoms): 2,113 to 3,955 s each on 16 vCPUs (AMD EPYC, Intel Xeon).", "r²SCAN+rVV10 force constants in VASP, 4 runs (100 atoms): 1,784 to 2,455 s each on 16 vCPUs (AMD EPYC, Intel Xeon).", "r²SCAN+rVV10 elastic constants in VASP, 6 runs (100 atoms): 2,624 to 4,682 s each on 16 vCPUs (AMD EPYC, Intel Xeon).", "HSE06 levels in VASP, 4 runs (100 atoms): 330 to 494 s each on 16 vCPUs (AMD EPYC, Intel Xeon).", "r²SCAN optical spectrum in VASP, 4 runs (100 atoms): 1,228 to 2,088 s each on 16 vCPUs (AMD EPYC, Intel Xeon)."]}